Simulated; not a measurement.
{"formula": "La4Mg", "space_group": "I4/mmm", "property": "electric field gradients and quadrupole couplings", "method": {"name": "r²SCAN", "program": "dft", "known_error": "These runs use the DFT code's usual PAW data, as the ground state did."}, "notes": ["The gradients are for atoms at rest. Vzz is the tensor's principal value of largest size. A coupling is the size of eQVzz/h, for the isotope's tabulated quadrupole moment Q (Stone, IAEA, INDC(NDS)-0833, 2021). A site's number counts its element's sites in the structure's order.", "The gradients are those of the magnetic state, whose order, uneven filling of the orbitals or slight distortion can give a site a gradient or an asymmetry that the structure's symmetry forbids. Where it makes a site's atoms differ, the largest is given. An NQR line leaves out the hyperfine field of that order, which would split it.", "The remaining notes are on the crystal's structure and ground state.", "r²SCAN can give a metal moments that are too large, or that the real one lacks, and can choose the wrong order."], "caution": "Some of these results are doubtful; see the notes after them.", "values": {"sites": {"La1": {"Vzz_1e21_V_per_m2": 1.72, "asymmetry": 0.0, "Vzz_axis": "along c", "isotope": "139La", "quadrupole_coupling_size_MHz": 8.59, "highest_NQR_line_MHz": 1.84}, "La2": {"Vzz_1e21_V_per_m2": -0.48, "asymmetry": 0.0, "Vzz_axis": "along c", "isotope": "139La", "quadrupole_coupling_size_MHz": 2.39, "highest_NQR_line_MHz": 0.511}, "Mg": {"Vzz_1e21_V_per_m2": -0.3, "asymmetry": 0.0, "isotope": "25Mg", "quadrupole_coupling_size_MHz": 1.42, "highest_NQR_line_MHz": 0.427}}}, "structure": {"cell": {"a": 3.853, "c": 24.133}, "sites": [["La", "4e", 0, 0, 0.1958], ["La", "4e", 0, 0, 0.4117], ["Mg", "2a", 0, 0, 0]], "relaxed_in": "r²SCAN", "starting_structure": "a calculated one from the Materials Project"}, "ground_state": {"method": "r²SCAN", "program": "dft", "energy_above_hull_meV_per_atom": null, "magnetic_order": "ferromagnetic"}, "notes_on_the_results": {"notes": ["At Mg, a coarser mesh of k-points may change the gradient by up to a quarter, or by 0.04 × 10²¹ V/m² where it is small.", "The remaining notes are on the crystal's structure and ground state.", "We don't give the energy above the hull, which is in doubt."]}, "run_times": {"this_property": ["r²SCAN single point with electric field gradients (5 atoms, 2,304 k-points, spin-polarised): 1.8 min on 4 vCPUs (AMD EPYC).", "r²SCAN single point with electric field gradients on a coarser k-mesh as a check (5 atoms, 1,152 k-points, spin-polarised): 1.7 min on 4 vCPUs (Intel Xeon).", "Together these used 14 vCPU-minutes."]}}